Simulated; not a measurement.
{"formula": "Sc3TiCo4", "space_group": "P4/mmm", "property": "magnetic ground state among collinear orders", "method": {"name": "r²SCAN", "program": "dft", "known_error": "On metals of V to Ni other than oxides and halides in our tests, it told rightly whether a magnet has a net moment or is an antiferromagnet in 82 of 96, made strong magnets' net moments 14% too large on average, and gave moments to 13 of 22 that have no magnetic order. Its competing phases and elements may have used any of our builds. Put on one zero, their energies agreed within 0.13 meV per atom in nine of ten, but about one magnetic run in fifty ended in another state."}, "notes": ["The moments are spins alone, and a site's is that within a sphere whose radius is about 0.4 of its atom's shortest bond.", "A label such as Sc1 counts that element's sites, in the structure's order.", "The polarisation is averaged over about 0.1 eV.", "Moments that are too large can reverse the polarisation's sign, as they do in iron.", "r²SCAN puts the magnetic metals Cr, Fe and Co too low in energy beside many of their compounds, so one that has been made can seem unstable, most of all where that element is among its competing phases.", "In our tests r²SCAN made most magnetic metals' net moments too large, a few by over half. A weak moment can be several times too large, and even a large one may not be real."], "caution": "Some of these results are doubtful; see the notes after them.", "structure": {"cell": {"a": 3.09, "c": 12.489}, "sites": [["Sc", "1a", 0, 0, 0], ["Sc", "2g", 0, 0, 0.2527], ["Ti", "1b", 0, 0, 0.5], ["Co", "2h", 0.5, 0.5, 0.1285], ["Co", "2h", 0.5, 0.5, 0.389]], "relaxed_in": "r²SCAN", "starting_structure": "a calculated one from the Alexandria database"}, "values": {"magnetic_order": "ferrimagnetic", "kind_of_order_is_decided_in_this_method": true, "net_moment_μB_per_formula_unit": 1.46, "magnetisation_T": 0.14, "site_moments_μB": {"Sc1": -0.37, "Sc2": -0.33, "Ti": -0.54, "Co1": 1.13, "Co2": 1.25}, "spin_polarisation_at_fermi_level_percent": 46, "list_of_orders": [{"order": "the ground state's order (spins opposed in all of the Co2–Ti pairs at 2.59 Å, none of the Co2–Co2 pairs at 2.78 Å, none of the Co1–Co1 pairs at 3.09 Å, none at 3.21 Å and none of the Co1–Co2 pairs at 3.26 Å)", "energy_meV_per_magnetic_atom": 0}, {"order": "spins opposed in all of the Co2–Ti pairs at 2.59 Å, none of the Co2–Co2 pairs at 2.78 Å, none of the Co1–Co1 pairs at 3.09 Å, all at 3.21 Å and none of the Co1–Co2 pairs at 3.26 Å", "energy_meV_per_magnetic_atom": 26}, {"order": "spins opposed in all of the Co2–Co2 pairs at 2.78 Å, none of the Co1–Co1 pairs at 3.09 Å, none at 3.21 Å and half of the Co1–Co2 pairs at 3.26 Å (no moment on Ti)", "energy_meV_per_magnetic_atom": 30}]}, "ground_state": {"method": "r²SCAN", "program": "dft", "energy_above_hull_meV_per_atom": 3}, "notes_on_the_results": {"notes": ["By their coarse meshes of k-points, the list's energies can be several meV off.", "This is the lowest state found from 32 collinear starts. The list's distances and energies, per Co, are from rougher runs with fewer k-points, on the structure relaxed from parallel spins. Some spins of a parallel start turned over by themselves, so there is no relaxed parallel state to compare with. The list leaves out further states, from +30 up."]}}